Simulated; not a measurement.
{"fragment": "I", "formula": "I", "covered_by": "Co*, 6 in the cell, or 5.4 a nm²", "face": "CoSi₂(111)", "about": "Part of a network of reactions for the thermal atomic layer deposition of CoSi2 on itself. The slab was cut from the crystal at rev-vdW-DF2's lattice (a = 5.349 Å), and is 10.7 Å thick, with its lowest 50% of atoms held and Si outermost. In rev-vdW-DF2 it had the lowest surface energy of 18 endings of 9 low-index faces that aren't polar, each in its smallest cell, at chemical potentials midway between those of the film's equilibria with its two neighbouring solids. In rev-vdW-DF2's tests of this slab with Cl, CO and an adatom, a finer k-mesh than the energies' moved an energy of adsorption by up to 0.02 eV (1.6%), a wider cell (where the site was the same) by 0.01 eV (1.2%), and more held layers by 0.09 eV (7.5%), where the percentages are of those energies' mean size.", "method": "Plane-wave PAW DFT in our DFT code. rev-vdW-DF2 made the structures and vibrations, from starts that learned potentials proposed, and r²SCAN+rVV10, optB88-vdW and RPBE are single points on those structures. optB88-vdW is close kin to rev-vdW-DF2, so their agreement shows little. RPBE has no dispersion, so it binds large fragments too weakly, to the slab and to each other. A star marks what is adsorbed. Energies are electronic, with no zero-point energy unless they say so. PET-MAD ran with D3 dispersion. The slab is Co36Si72, with its lowest 54 atoms held, in a cell of 1.12 nm² by 27.5 Å, with a dipole correction. Its k-mesh is 2×2 shifted for structures and 3×3 shifted for energies, which are extrapolated from a Gaussian smearing of 0.2 eV. Each energy had a search for lower electronic states. rev-vdW-DF2's also tested for a magnet, and the other methods have spin only where it found one. But r²SCAN+rVV10, which favours magnets, was tried with spin on this layer in any case. In a bond or a structure the slab's atoms are marked (s) and the layer's (l), and z is from the slab's highest atom under the layer alone. Atoms count as bonded within 1.22 times the sum of their covalent radii plus 0.1 Å, and hollows of different stacking aren't told apart. Wavenumbers are with the slab held still, so by the reduced mass the stretch of a bond to one of its atoms is too low, by up to about half where that atom is much the lighter. The layer is held still too, so the stretch of a heavy atom's bond to one of its light atoms can be several times too low. The layer serves as the surface. Its atoms stay near their places in the lowest arrangement found in which all touch the slab, and none of the slab's moves by over about 1.8 Å. Each energy is taken against that layer alone. Whatever the equation names is added to the whole layer. Whether such a layer would form, or last at a process's temperature, isn't tested here.", "the_layer_alone_in_rev-vdW-DF2": {"copies_by_their_bonds": {"Co to 3 Co and 4 Si": 6}}, "known_errors": ["Against 9 binding energies of H, O and small molecules on Ru, Rh and Ir, derived from measurements, the mean absolute error was 0.33 eV (29% of the mean size) in rev-vdW-DF2, 0.49 (43%) in r²SCAN+rVV10, 0.33 (29%) in optB88-vdW and 0.29 (25%) in RPBE. In rev-vdW-DF2, all of them were too strong. RPBE's error is mostly that of NH₃ and two alkanes, which it binds too weakly or not at all. In rev-vdW-DF2, 7 differences between them of over 0.2 eV (0.61 on average) were 25% off, and 100% had the right sign. So rev-vdW-DF2 missed our pass mark (0.2 eV and 25%, with differences under 50% off and 85% right in sign). Trends between faces are barely tested. No measured case had a halogen, a precursor or a large ligand, or was on Mo or a compound.", "That check is of clean faces. Among spectators only two values were checked, water's binding among O on Ru and CO's barrier to burning among O on Rh (with 0.44 of a layer, against the measured 0.5), and the mean absolute error was 0.18 eV (20% of the mean size) in rev-vdW-DF2, 0.33 (37%) in r²SCAN+rVV10, 0.18 (21%) in optB88-vdW and 0.27 (30%) in RPBE. These are too few for a pass.", "A lower arrangement may exist. A fragment that is no step's reactant has seldom had such a start.", "Of 161 random states and tops on covered faces, a search twice as long from another seed found one lower by over 0.1 eV for 29 (18%), by 1.12 eV at most, and only a higher one for 25. It found one for 1 of the 2 that had none.", "In 14 random cases with no spin in the narrower cells, VASP's r²SCAN+rVV10 gave the saddles' heights over their two ends within 0.008 eV of this program's on average (1.0% of their mean size), and 0.04 eV at worst."], "search": "The learned potential PET-MAD relaxed 32 starts. Another learned potential relaxed the lowest again, with more starts. DFT relaxed 5 of the proposed structures.", "reaction": "I(g) → I*", "its_energy_eV": {"covered": {"rev-vdW-DF2": -3.15, "r²SCAN+rVV10": -3.09, "optB88-vdW": -3.11, "RPBE": -2.53, "range": "0.62 eV, 21% of their mean size (0.06 eV without RPBE)", "signs": "agree"}, "clean": {"rev-vdW-DF2": -2.52, "r²SCAN+rVV10": -2.64, "optB88-vdW": -2.46, "RPBE": -1.97}}, "rise_from_the_clean_face_eV": {"rev-vdW-DF2": -0.63, "r²SCAN+rVV10": -0.45, "optB88-vdW": -0.65, "RPBE": -0.57, "range": "0.20 eV, 35% of their mean size (0.20 eV without RPBE)", "signs": "agree"}, "in_rev-vdW-DF2": {"bonded": "I to 3 Co", "bonded_on_the_clean_face": "I to 1 Co and 1 Si", "bonds_to_the_slab_Å": {"I1–Co(l)": [2.69, 2.69, 2.69]}, "bader_charge_e": -0.22, "work_function_eV": {"the_layer_alone": 4.79, "with_it": 4.74}, "wavenumbers_cm-1": "66 67 95", "structure_Å": "I1 0.00 0.00 2.16; Co(l) -0.01 -2.01 0.37; Co(l) -1.74 1.01 0.37; Co(l) 1.73 1.01 0.37"}, "doubts": ["Some of these results are doubtful; see the notes after them."], "notes_on_the_results": {"doubts": ["I* has a moment in r²SCAN+rVV10 that differs from rev-vdW-DF2's by over 2 μB, so that energy may include the slab's own magnetism.", "The layer alone has a moment in r²SCAN+rVV10 that differs from rev-vdW-DF2's by over 2 μB, so that energy may include the slab's own magnetism."]}, "run_times": ["a search for a fragment's layers with the learned potential PET-MAD (134 atoms): 1,951 s on 16 vCPUs (AMD EPYC).", "anneals by molecular dynamics, and relaxations with a learned potential, and not DFT (114 atoms): 98 s on one shared H100.", "relaxations with a learned potential, and not DFT, 2 runs (114 to 115 atoms): 1 to 4 s each on one shared H100.", "rev-vdW-DF2 relaxation of a slab in our DFT code, 9 runs (114 to 115 atoms): 121 to 427 s each on 16 vCPUs (AMD EPYC, Intel Xeon).", "rev-vdW-DF2 single point on a slab in our DFT code, with a search for lower electronic states, 3 runs (114 to 115 atoms): 68 to 420 s each on 16 vCPUs (AMD EPYC, Intel Xeon).", "a search for a fragment's poses with the learned potential PET-MAD (115 atoms): 125 s on 16 vCPUs (Intel Xeon).", "r²SCAN+rVV10 single point on a slab in our DFT code, with a search for lower electronic states, 2 runs (114 to 115 atoms): 155 to 173 s each on 16 vCPUs (AMD EPYC).", "optB88-vdW single point on a slab in our DFT code, with a search for lower electronic states, 2 runs (114 to 115 atoms): 67 to 84 s each on 16 vCPUs (AMD EPYC, Intel Xeon).", "RPBE single point on a slab in our DFT code, with a search for lower electronic states, 2 runs (114 to 115 atoms): 55 to 65 s each on 16 vCPUs (AMD EPYC, Intel Xeon).", "r²SCAN+rVV10 single point on a slab in our DFT code, with a search for lower electronic states, 2 runs (114 to 115 atoms): 360 to 503 s each on 32 vCPUs (AMD EPYC, Intel Xeon).", "rev-vdW-DF2 force constants of an adsorbate by finite differences in our DFT code (115 atoms): 119 s on 16 vCPUs (AMD EPYC)."]}